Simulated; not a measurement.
{"title": "GaH(g) + H* → GaH₂*, at a surface N atom on H-covered AlN(000-1)", "sort": "insertion in a surface bond", "process": "epitaxy on AlN from the vapour, or its doping, pretreatment or contamination", "equation": "GaH(g) + H* → GaH₂*", "surface": "H-covered AlN(000-1): the face that ends in N. Three top atoms in four bear H. The site is a surface N atom. In the equation, * marks a group on the surface.", "molecules": ["gallium monohydride"], "series": [{"series": "insertion in a surface bond, as the crystal changes (reaction: GaH(g) + H* → GaH₂*; face: (000-1); cover of the other sites: H; at a surface N atom, with one top atom in four uncovered)", "what_changes": "the crystal", "here": "AlN"}, {"series": "insertion in a surface bond, as the face changes (reaction: GaH(g) + H* → GaH₂*; crystal: AlN; cover of the other sites: H)", "what_changes": "the face", "here": "(000-1), at a surface N atom, with one top atom in four uncovered"}, {"series": "insertion in a surface bond, as the reaction changes (crystal: AlN; face: (000-1); cover of the other sites: H; at a surface N atom, with one top atom in four uncovered)", "what_changes": "the reaction", "here": "GaH(g) + H* → GaH₂*"}], "method": {"slab": "The slab has 8 atomic layers, and was built at the bulk's r²SCAN+rVV10 lattice constants. Its lowest two layers are held, as is the underside's ending of H on three dangling bonds in four and NH₃ on the fourth. The top's reconstruction and cover were chosen, and weren't tested against others. For this record DFT relaxed all but the 45 held atoms of the slab's 126 (Al₄₈N₅₁H₂₇), in a periodic cell of 10.75 by 10.75 Å at 120° (1.00 nm²) that is 25 Å high.", "dft": "Plane-wave PAW DFT in our DFT code, with a cutoff of 510 eV (around which the plane waves fade out), a 2×2 mesh of k-points shifted from Γ by 0.5 and 0.5 of a step, Gaussian smearing of 0.02 eV and a dipole correction. Each gas is one molecule in a box, at the same cutoff. Structures were converged on r²SCAN+rVV10's own forces, to 0.03 eV/Å unless a doubt says otherwise, by our optimiser, in which a learned potential only chooses the next point. Each energy is then a single point with a search for lower electronic states, magnetic ones included. The values in HSE06-D3(BJ), rev-vdW-DF2, RPBE and ωB97M-V are such single points on r²SCAN+rVV10's structures, and not those methods' own minima or saddles. RPBE has no dispersion term, so can put a state that dispersion binds, as it does a large adsorbed molecule, far too high.", "search": "Paths were searched with the potential PET-MAD (PET-MAD-S 1.6, learned from r²SCAN without spin), with D3(BJ) added. From 1 choice of reacting atoms it relaxed 108 poses with the bonds half made, tried to climb from 14 of them to saddles, and drove the bonds from 10 other starts, and found 12 paths, repeats included. 2 of the lowest paths were then tried in DFT. The record gives one that runs downhill from the gas if there is one, and otherwise the lowest, preferring those without side reactions. Each saddle has a negative curvature in DFT, and was followed down on both sides. A lower path, or another reaction altogether, may exist. Any barrier between the gas and the path's start wasn't searched for in DFT.", "zero_point_terms": "They are harmonic, from the vibrations of 7 atoms at and around the reacting bonds, with all the others held. Each is for r²SCAN+rVV10's own states, and needn't suit a method whose value is between others.", "warnings": "The optimiser's points go through the program's interface for dynamics, which can warn of a trajectory's energy whenever the search jumps to an unrelated structure. A real change of electronic state at a given structure shows against its single point, and is then listed as a doubt."}, "known_errors": ["This sort of step hasn't been checked against measurements. Where 17 of our saddles' energies from the gas were set against experiments, mostly for small molecules on silicon and metals, r²SCAN+rVV10 was off by 0.38 eV on average (70% of their mean size), and too low in 16. On the same structures the error was 0.30 eV (55%) in rev-vdW-DF2, 0.28 eV (51%) in RPBE.", "In 94 random steps of this kind, a second search with two to four times the tries found a path more than 0.1 eV lower, or one with no barrier, in 6, where barriers averaged 1.0 eV. Six slower ones hadn't ended, and neither search can find a mechanism that wasn't among its routes.", "On our structures, mostly of non-metals, VASP's single points repeated 133 of r²SCAN+rVV10's barriers to 0.008 eV on average (1% of their mean size), and 159 reaction energies to 0.012 eV (1%). A finer k-mesh moved such values by under 0.01 eV on average (under 1%), and by 0.17 eV at most.", "Energies are electronic ones, extrapolated to no smearing, with no zero-point, thermal or entropy terms and no spin–orbit coupling. They hold for this slab and coverage, and the slab's size wasn't varied for this case."], "reacting_bonds": {"site_and_mechanism": "the Ga atom enters the N–H bond", "bonds_to_form": ["Ga127–N5", "Ga127–H125"], "bonds_to_break": ["N5–H125"]}, "outcome": "One saddle was found on the path.", "values": [{"quantity": "barrier", "definition": "The energy of the saddle less that of the path's start.", "eV": {"r²SCAN+rVV10": 1.26, "HSE06-D3(BJ)": 1.41, "rev-vdW-DF2": 1.26, "RPBE": 1.25, "ωB97M-V": 1.58}, "agreement": "The slab's 4 methods with dispersion span 0.32 eV, or 25% of r²SCAN+rVV10's value.", "zero_point_term_to_add_eV": {"r²SCAN+rVV10": -0.15}}, {"quantity": "saddle's energy from the gas", "definition": "The energy of the saddle less that of the reactants apart. It's negative where the saddle lies below the gas's level.", "eV": {"r²SCAN+rVV10": -0.31, "HSE06-D3(BJ)": -0.22, "rev-vdW-DF2": -0.07, "RPBE": 0.44, "ωB97M-V": 0.17}, "agreement": "The slab's 4 methods with dispersion disagree on the sign, and span 0.48 eV, or 155% of r²SCAN+rVV10's value. RPBE, without dispersion, has the opposite sign to r²SCAN+rVV10.", "zero_point_term_to_add_eV": {"r²SCAN+rVV10": -0.09}}, {"quantity": "reverse barrier", "definition": "The energy of the saddle less that of the path's end.", "eV": {"r²SCAN+rVV10": 1.51, "HSE06-D3(BJ)": 1.58, "rev-vdW-DF2": 1.32, "RPBE": 1.36, "ωB97M-V": 1.72}, "agreement": "The slab's 4 methods with dispersion span 0.40 eV, or 26% of r²SCAN+rVV10's value.", "zero_point_term_to_add_eV": {"r²SCAN+rVV10": -0.1}}, {"quantity": "adsorption energy", "definition": "The energy of the path's start less that of the reactants apart. It's negative where the gas binds, before it reacts. Only places near the reacting sites were searched.", "eV": {"r²SCAN+rVV10": -1.57, "HSE06-D3(BJ)": -1.63, "rev-vdW-DF2": -1.34, "RPBE": -0.81, "ωB97M-V": -1.41}, "agreement": "The slab's 4 methods with dispersion agree on the sign, and span 0.29 eV, or 18% of r²SCAN+rVV10's value. RPBE, without dispersion, has the same sign as r²SCAN+rVV10.", "zero_point_term_to_add_eV": {"r²SCAN+rVV10": 0.07}}, {"quantity": "reaction energy", "definition": "The energy of the path's end less that of the reactants apart. It's negative where the step releases energy. The product is the minimum in which this path ends, and may not be the lowest.", "eV": {"r²SCAN+rVV10": -1.82, "HSE06-D3(BJ)": -1.8, "rev-vdW-DF2": -1.4, "RPBE": -0.92, "ωB97M-V": -1.56}, "agreement": "The slab's 4 methods with dispersion agree on the sign, and span 0.42 eV, or 23% of r²SCAN+rVV10's value. RPBE, without dispersion, has the same sign as r²SCAN+rVV10.", "zero_point_term_to_add_eV": {"r²SCAN+rVV10": 0.01}}], "rate_constants": {"about": "log₁₀ of rates in s⁻¹ over one saddle at one site, by harmonic transition-state theory. Each takes its method's energies, and r²SCAN+rVV10's quantum vibrations of the atoms that the zero-point terms cover, with those under 50 cm⁻¹ raised to that. The spread is that of the methods with dispersion. It isn't the whole error, since tunnelling, other paths, anharmonic motion and the other atoms' entropy are left out. None is given where a barrier is too low for the theory, or from a molecule that the method binds by under 3kT. They haven't been checked against measurements, and aren't rates of growth or etching.", "tables": [{"of": "From the gas over the saddle. It's for a free site and an ideal gas at 1 Torr, and holds while adsorbed molecules mostly desorb again. None is given where they would mostly fill the site.", "rates": [{"celsius": 1100, "log10_per_second": {"r²SCAN+rVV10": 4.5, "HSE06-D3(BJ)": 4.1, "rev-vdW-DF2": 3.6, "RPBE": 1.7, "ωB97M-V": 2.7}, "spread_in_decades": 1.8}, {"celsius": 1350, "log10_per_second": {"r²SCAN+rVV10": 4.4, "HSE06-D3(BJ)": 4.1, "rev-vdW-DF2": 3.6, "RPBE": 2.0, "ωB97M-V": 2.9}, "spread_in_decades": 1.5}, {"celsius": 1600, "log10_per_second": {"r²SCAN+rVV10": 4.3, "HSE06-D3(BJ)": 4.0, "rev-vdW-DF2": 3.7, "RPBE": 2.3, "ωB97M-V": 3.0}, "spread_in_decades": 1.3}]}, {"of": "From the path's start over the saddle. The molecule can desorb instead, so this doesn't rank gases by how readily they react.", "rates": [{"celsius": 1100, "log10_per_second": {"r²SCAN+rVV10": 9.0, "HSE06-D3(BJ)": 8.5, "rev-vdW-DF2": 9.0, "RPBE": 9.0, "ωB97M-V": 7.8}, "spread_in_decades": 1.2}, {"celsius": 1350, "log10_per_second": {"r²SCAN+rVV10": 9.7, "HSE06-D3(BJ)": 9.2, "rev-vdW-DF2": 9.7, "RPBE": 9.7, "ωB97M-V": 8.7}, "spread_in_decades": 1.0}, {"celsius": 1600, "log10_per_second": {"r²SCAN+rVV10": 10.2, "HSE06-D3(BJ)": 9.8, "rev-vdW-DF2": 10.2, "RPBE": 10.2, "ωB97M-V": 9.3}, "spread_in_decades": 0.9}]}, {"of": "Backwards from the path's end over the saddle.", "rates": [{"celsius": 1100, "log10_per_second": {"r²SCAN+rVV10": 8.6, "HSE06-D3(BJ)": 8.3, "rev-vdW-DF2": 9.2, "RPBE": 9.1, "ωB97M-V": 7.8}, "spread_in_decades": 1.4}, {"celsius": 1350, "log10_per_second": {"r²SCAN+rVV10": 9.4, "HSE06-D3(BJ)": 9.2, "rev-vdW-DF2": 10.0, "RPBE": 9.9, "ωB97M-V": 8.7}, "spread_in_decades": 1.3}, {"celsius": 1600, "log10_per_second": {"r²SCAN+rVV10": 10.0, "HSE06-D3(BJ)": 9.8, "rev-vdW-DF2": 10.5, "RPBE": 10.4, "ωB97M-V": 9.4}, "spread_in_decades": 1.1}]}]}, "notes": ["HSE06-D3(BJ)'s values are less sure, since the program warned of the path's start (dispersion reference change)."], "states": {"about": "All of these are r²SCAN+rVV10's, unless a key names another method. An atom's number is its place in the cell, and a bonded neighbour is any atom within about 1.3 times the sum of the covalent radii, which at a saddle can be a mere contact. Energies count from the surface before the step, with any arriving gas far away. An imaginary wavenumber is from DFT's curvature along a direction that the optimiser's model gave, so its size is a lower limit. Stiff vibrations are the harmonic ones above 1300 cm⁻¹, of the atoms around the reacting bonds alone. A slab's gap and edges are those of the whole thin slab at its k-points, surface states and underside included, so they aren't the material's own. Those points omit Γ, so they can overstate even the slab's gap, and serve only to compare states. Where a molecule has no bound empty level, its LUMO is a state of its box. The dipole is the whole cell's, and is positive where its positive end is on top.", "in_order": [{"state": "the surface before the step", "is": "a minimum", "lengths_Å": {"N5–H125": 1.02}, "stiff_vibrations_per_cm": [3429], "bonded_neighbours_Å": {"N5": "H125 1.02, Al18 1.89, Al19 1.91, Al15 1.91", "H125": "N5 1.02"}, "bader_charges_e": {"N5": -2.03, "H125": 0.34}, "gap_eV": {"r²SCAN+rVV10": 3.64, "HSE06-D3(BJ)": 4.09}, "band_edges_from_the_vacuum_eV": {"r²SCAN+rVV10": {"highest_filled": -4.29, "lowest_empty": -0.66}, "HSE06-D3(BJ)": {"highest_filled": -4.78, "lowest_empty": -0.68}}, "dipole_e_Å": 1.0}, {"state": "the arriving gas", "is": "a molecule of GaH", "stiff_vibrations_per_cm": [1593], "bonded_neighbours_Å": {"Ga127": "H128 1.67"}, "bader_charges_e": {"Ga127": 0.51}, "homo_lumo_gap_eV": {"r²SCAN+rVV10": 3.02, "HSE06-D3(BJ)": 3.52}}, {"state": "the path's start", "is": "a minimum", "energy_eV": -1.57, "lengths_Å": {"Ga127–N5": 3.75, "Ga127–H125": 3.3, "N5–H125": 1.02}, "stiff_vibrations_per_cm": [1395, 3410], "bonded_neighbours_Å": {"N5": "H125 1.02, Al18 1.89, Al19 1.90, Al15 1.92", "H125": "N5 1.02", "Ga127": "H128 1.70, N10 2.11"}, "bader_charges_e": {"N5": -2.04, "H125": 0.34, "Ga127": 0.42, "sum over the atoms from the gas": -0.11}, "gap_eV": {"r²SCAN+rVV10": 2.2, "HSE06-D3(BJ)": 2.72}, "dipole_e_Å": 0.35, "other_bonds_since_the_reactants": "N10–Ga127 formed"}, {"state": "the saddle", "is": "a saddle", "energy_eV": -0.31, "lengths_Å": {"Ga127–N5": 3.07, "Ga127–H125": 1.72, "N5–H125": 1.61}, "angles_deg": {"H125–N5–Ga127": 24, "N5–H125–Ga127": 134}, "imaginary_wavenumber_per_cm": 985, "stiff_vibrations_per_cm": [1755], "bonded_neighbours_Å": {"N5": "Al18 1.83, Al19 1.84, Al15 1.86", "H125": "Ga127 1.72", "Ga127": "H128 1.60, H125 1.72, N10 1.98"}, "bader_charges_e": {"N5": -2.25, "H125": -0.02, "Ga127": 0.84, "sum over the atoms from the gas": 0.41}, "gap_eV": {"r²SCAN+rVV10": 2.31, "HSE06-D3(BJ)": 2.87}, "dipole_e_Å": 0.69, "other_bonds_since_the_reactants": "N10–Ga127 formed"}, {"state": "the path's end", "is": "a minimum", "energy_eV": -1.82, "lengths_Å": {"Ga127–N5": 2.07, "Ga127–H125": 1.57, "N5–H125": 3.02}, "stiff_vibrations_per_cm": [1880, 1919], "bonded_neighbours_Å": {"N5": "Al19 1.87, Al18 1.87, Al15 1.92, Ga127 2.07", "H125": "Ga127 1.57", "Ga127": "H128 1.56, H125 1.57, N5 2.07, N10 2.12"}, "bader_charges_e": {"N5": -2.3, "H125": -0.43, "Ga127": 1.32, "sum over the atoms from the gas": 0.9}, "gap_eV": {"r²SCAN+rVV10": 4.01, "HSE06-D3(BJ)": 4.52}, "dipole_e_Å": 0.61, "other_bonds_since_the_reactants": "N10–Ga127 formed"}]}, "structures": {"about": "Positions in Å of the reacting groups and the atoms that hold them, with the vacuum along +z. The slab is periodic in its plane, so two bonded atoms may be printed a cell apart. The minima and saddles are r²SCAN+rVV10's.", "the path's start": "N5 1.79 3.11 16.33; N10 1.79 6.21 16.33; Al15 0.93 1.49 15.77; Al18 3.59 3.10 15.74; Al19 0.91 4.69 15.75; H125 1.79 3.10 17.36; Ga127 1.72 6.22 18.44; H128 3.42 6.20 18.52", "the saddle": "N5 1.79 3.13 16.33; N10 1.79 6.18 16.36; Al15 0.96 1.55 15.83; Al18 3.53 3.09 15.76; Al19 0.91 4.62 15.70; H125 1.74 3.91 17.74; Ga127 1.98 5.55 18.22; H128 2.70 6.73 19.02", "the path's end": "N5 1.80 3.23 16.40; N10 1.79 6.08 16.40; Al15 0.97 1.58 15.87; Al18 3.55 3.11 15.75; Al19 0.87 4.64 15.60; H125 0.53 4.65 18.74; Ga127 1.87 4.62 17.93; H128 3.20 4.67 18.74"}, "run_times": ["relaxations with the learned potential PET-MAD and D3(BJ) (126 atoms): 39 s on 8 vCPUs (AMD EPYC).", "search for the step's paths with the learned potential PET-MAD and D3(BJ) (128 atoms): 1,557 s on 16 vCPUs (AMD EPYC).", "r²SCAN+rVV10 relaxation in our DFT code, with the learned potential PET-MAD choosing the steps, 3 runs (126 to 128 atoms): 69 to 227 s each on 16 vCPUs (AMD EPYC, AMD EPYC 9755, Intel Xeon).", "r²SCAN+rVV10 single point in our DFT code, with a search for lower electronic states, 6 runs (126 to 128 atoms): 105 to 361 s each on 16 vCPUs (AMD EPYC, Intel Xeon).", "r²SCAN+rVV10 relaxation of a molecule in our DFT code, with the learned potential PET-MAD choosing the steps (2 atoms): 13 s on 8 vCPUs (AMD EPYC).", "r²SCAN+rVV10 single point of a molecule in our DFT code, with a search for lower electronic states (2 atoms): 20 s on 8 vCPUs (AMD EPYC).", "r²SCAN+rVV10 search for saddles and their ends in our DFT code, with the learned potential PET-MAD choosing the steps (128 atoms): 882 s on 16 vCPUs (Intel Xeon).", "rev-vdW-DF2 single point of a molecule in our DFT code, with a search for lower electronic states (2 atoms): 9 s on 8 vCPUs (AMD EPYC).", "RPBE single point of a molecule in our DFT code, with a search for lower electronic states (2 atoms): 7 s on 8 vCPUs (AMD EPYC).", "HSE06-D3(BJ) single point of a molecule in our DFT code, with a search for lower electronic states (2 atoms): 10 s on 8 vCPUs (AMD EPYC).", "ωB97M-V single point of a molecule in our DFT code, with a search for lower electronic states (2 atoms): 28 s on 8 vCPUs (AMD EPYC).", "rev-vdW-DF2 single point in our DFT code, with a search for lower electronic states (126 atoms): 75 s on 16 vCPUs (Intel Xeon).", "RPBE single point in our DFT code, with a search for lower electronic states (126 atoms): 59 s on 16 vCPUs (Intel Xeon).", "HSE06-D3(BJ) single point in our DFT code, with a search for lower electronic states (126 atoms): 243 s on 16 vCPUs (AMD EPYC).", "ωB97M-V single point in our DFT code, with a search for lower electronic states (126 atoms): 841 s on 16 vCPUs (AMD EPYC).", "rev-vdW-DF2 single points on 3 structures in our DFT code, with a search for lower electronic states (128 atoms): 216 s on 16 vCPUs (AMD EPYC).", "RPBE single points on 3 structures in our DFT code, with a search for lower electronic states (128 atoms): 135 s on 16 vCPUs (AMD EPYC).", "HSE06-D3(BJ) single points on 3 structures in our DFT code, with a search for lower electronic states (128 atoms): 1,342 s on 16 vCPUs (Intel Xeon).", "ωB97M-V single points on 3 structures in our DFT code, with a search for lower electronic states (128 atoms): 5,292 s on 16 vCPUs (Intel Xeon).", "r²SCAN+rVV10 force constants by finite differences in our DFT code, 4 runs (126 to 128 atoms): 213 to 620 s each on 16 vCPUs (AMD EPYC, Intel Xeon, Intel Xeon 6975P-C).", "r²SCAN+rVV10 force constants by finite differences in our DFT code (2 atoms): 38 s on 8 vCPUs (Intel Xeon)."]}